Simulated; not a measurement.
{"material": "amorphous SrTiO₃", "defect": "O vacancy", "method": "These results are calculated by density functional theory, in the hybrid HSE06 unless a key names another functional. The film is modelled by 6 periodic cells, with no surface, which were chosen from 8 for a low energy and a wide gap. First the learned potential PET-MAD-S 1.6 quenched them from the melt at about 60 K/ps, with springs to keep hot anions from pairing. r²SCAN then aged each by keeping whichever of over 100 local disturbances lowered it, and r²SCAN+rVV10 relaxed it to zero stress. Plain r²SCAN then relaxed its atoms once more. Each site is a random O atom of a cell. The film only relaxes about the defect, and isn't melted or annealed with it. The search can move the defect by a bond or more, and to another place at each charge. Our plane-wave PAW DFT code relaxed each charge at fixed volume and spin, first in r²SCAN (500 eV) from distorted starts and from the neighbouring charges' structures, and then in HSE06 (450 eV) from the best of those, at Γ. Spin–orbit coupling and zero-point motion are left out. Charged cells have Kumagai and Oba's correction, and vertical levels that of Gake et al., both in our own code, with the film's dielectric constants from perturbation theory in r²SCAN, at Γ in one to three of its cells. A carrier that is trapped away from the defect gets a point charge of its own, even in a neutral cell. Where such a neutral has one pair and no spin, the defect's point charge is shifted by the dipole of the ions' moves. With a distant carrier the correction is rough, and can be off by more than the error stated below.", "known_error": "In our tests, mostly on vacancies, H and main-group guests in oxides and nitrides, a site's thermodynamic level in HSE06 moved by 0.05 eV in VASP at the same structures (root mean square), by 0.2 in a cell four times as large, and by 0.2 with 60% more starts, which moved a mean of six sites by 0.1. Most hardly moved, and a few by 1 eV or more. Those starts moved HSE06's vertical levels by 0.4 eV, and formation energies in both HSE06 and r²SCAN by 0.2, apart from two sites in Si₃N₄. Where we compared them, HSE06's gaps of such cells lay from about 1.5 eV under measured ones (SiO₂ and AlN) to about 1 over (Nb₂O₅), so whether a level near an edge is in a real film's gap isn't settled.", "check_against_measurements": "In HSE06, eleven vertical levels in amorphous oxides were 0.9 eV from measured absorption, photoemission and detrapping energies (root mean square), which misses our bar of 0.6, though an absorption also has the attraction that these leave out. The error in a change was 1.2 eV, against 2.1 for predicting none. HSE06's thermodynamic levels in two silicate glasses failed against redox potentials in melts: under 80% of pairs were in order, and changes were worse than predicting none. A melt compensates each charge and these cells don't, and the errors follow the defect's charge, by about 1 eV for each unit.", "definitions": "A level is the Fermi level at which two relaxed charges are equal in energy, whatever barrier lies between them. A vertical level keeps the atoms of its first charge, and has no attraction between electron and hole. Each method's edges are its own highest filled and lowest empty levels of the same cell with nothing added. They can be tail states, and they and the film's own traps can lie on the miscoordinated atoms that a fast quench leaves. U is the level at which a charge gains an electron less that at which it loses one. It is given only at sites where every carrier is on or beside the defect, so its mean needn't be the difference of the mean levels. A carrier counts as spread if under about half of it lies in a sphere of 15 atoms' volume. So small a cell can't hold a shallow, hydrogen-like state. A state with no unpaired electron is spin-restricted. Each method has its own state of each charge, which is the lowest that it found before any correction, except that one with a spread carrier has to be 0.7 eV lower to count, and one with a carrier trapped elsewhere 0.5 eV. Charges that weren't tried can be lower, as the film itself can trap further carriers. A bond is any contact within 0.45 Å of the covalent radii's sum that no third atom bridges at over 80°. But two cations, or two anions, that have two N or O neighbours in common count as bonded only if they share a filled orbital near the gap. Formation energies have the Fermi level at the method's own valence edge, and exchange atoms with O₂ molecules. They leave out what the glass itself gained, where undoing the defect shows a gain. That as first relaxed is of the vacancy where it was made, with no search. An atom's spin or share is that in its Voronoi cell. Where a state lists contacts between the film's cations, two that have an N or O neighbour in common appear only if they share a filled orbital near the gap. A real bond can be missing from that list.", "charges_tried": ["+2", "+1", "0", "−1", "−2"], "site": "6 of 6", "place_angstrom": [3.06, 5.73, 0.04], "bonds_of_the_O_that_was_there_in_r2scan": "Ti at 1.79, Sr at 2.40, Sr at 2.61, Sr at 2.65 Å", "the_host_cells_atoms_by_number_of_bonds_in_r2scan": {"O": {"3": 15, "4": 42, "5": 6}, "Sr": {"6": 11, "7": 8, "8": 1, "9": 1}, "Ti": {"4": 4, "5": 14, "6": 3}}, "structure_before_relaxing_made_from_the_r2scan_host": {"lattice_angstrom": [[11.464, -0.147, -0.447], [-0.154, 11.948, -0.421], [-0.447, -0.413, 11.428]], "positions_angstrom": {"O1": [4.31, 3.38, 9.36], "O2": [9.69, 2.87, 1.45], "O3": [8.08, 9.52, 4.26], "O4": [0.43, 6.87, 7.25], "O5": [6.58, 5.36, 3.87], "O6": [7.07, 0.87, 1.46], "O7": [7.52, 3.92, 6.36], "O8": [5.19, -0.93, 2.92], "O9": [7.19, 2.65, 3.82], "O10": [8.88, 6.12, 5.21], "O11": [7.05, 2.69, 9.05], "O12": [3.0, 1.27, 5.42], "O13": [4.78, 1.73, 2.46], "O14": [0.93, 8.01, 1.34], "O15": [8.18, -0.38, 10.66], "O16": [4.66, 0.26, 7.65], "O17": [10.14, 4.43, 7.77], "O18": [1.79, -0.39, 3.72], "O19": [7.83, 6.13, 10.12], "O20": [3.42, 10.36, 5.35], "O21": [0.75, 3.83, 2.87], "O22": [0.67, 9.39, 8.2], "O23": [5.13, 7.46, 9.71], "O24": [3.5, 4.39, 2.93], "O25": [7.54, 9.97, 1.96], "O26": [10.21, 2.98, 10.03], "O27": [7.76, 8.87, 10.9], "O28": [2.24, 0.09, 9.33], "O29": [3.18, 11.22, 0.6], "O30": [6.79, 10.86, 7.37], "O31": [0.88, 8.82, 4.51], "O32": [1.3, 3.81, 8.76], "O33": [4.83, 3.07, 6.74], "O34": [3.97, 6.83, 6.81], "O35": [10.84, 1.75, 5.72], "O36": [5.46, 8.34, 3.36], "O37": [3.59, 8.27, 0.69], "O38": [1.95, 7.58, 9.74], "O39": [10.67, 0.25, 8.13], "O40": [9.93, 7.79, 8.66], "O41": [2.42, 6.94, 3.24], "O42": [9.62, 3.89, 3.94], "O43": [1.74, 13.85, 0.25], "O44": [2.19, 4.71, 5.31], "O45": [6.28, 3.77, 1.0], "O46": [10.16, 11.2, 3.99], "O47": [0.96, -0.41, 6.83], "O48": [0.28, 11.16, 10.4], "O49": [0.02, 6.1, 3.89], "O50": [5.96, 10.94, -0.27], "O51": [9.46, 11.41, 1.33], "O52": [9.42, 10.22, 6.47], "O53": [11.48, 5.94, 9.88], "O54": [5.78, 5.48, 8.02], "O55": [9.65, 5.66, 1.39], "O56": [6.95, 8.0, 7.32], "O57": [5.99, 10.86, 4.99], "O58": [8.29, 12.49, 5.51], "O59": [6.77, 7.04, 0.91], "O60": [4.46, 1.14, -0.2], "O61": [4.41, 9.28, 7.78], "O62": [10.13, 8.52, 2.48], "Sr63": [3.89, 3.49, 0.31], "Sr64": [10.22, 7.59, -0.14], "Sr65": [6.01, 0.56, 9.74], "Sr66": [2.36, 1.96, 3.14], "Sr67": [8.29, 5.99, 7.67], "Sr68": [3.59, 9.28, 10.15], "Sr69": [4.72, 6.38, 1.99], "Sr70": [8.01, 7.13, 2.96], "Sr71": [2.77, 2.01, 7.79], "Sr72": [3.09, 5.48, 8.91], "Sr73": [3.0, 9.61, 2.59], "Sr74": [2.31, 8.43, 6.42], "Sr75": [10.79, 1.31, -0.15], "Sr76": [4.66, 5.04, 5.36], "Sr77": [9.36, 1.48, 3.55], "Sr78": [5.55, 1.36, 5.23], "Sr79": [10.24, 8.23, 5.43], "Sr80": [8.5, 9.7, 8.68], "Sr81": [-0.11, 4.65, 6.13], "Sr82": [9.02, 2.29, 7.72], "Sr83": [8.36, 4.29, -0.25], "Ti84": [6.25, 9.88, 3.34], "Ti85": [-0.22, 4.34, 9.6], "Ti86": [1.97, 5.11, 3.6], "Ti87": [6.66, 7.31, 10.78], "Ti88": [2.22, 7.31, 0.08], "Ti89": [5.35, 7.49, 7.83], "Ti90": [0.61, 7.66, 3.21], "Ti91": [0.2, 7.6, 8.84], "Ti92": [10.5, 12.01, 5.73], "Ti93": [10.42, 4.31, 2.32], "Ti94": [2.57, 0.51, -0.16], "Ti95": [5.1, 0.06, 1.31], "Ti96": [4.94, 10.64, 6.63], "Ti97": [9.34, 10.14, 2.73], "Ti98": [2.25, -0.34, 5.41], "Ti99": [7.82, 10.8, 5.8], "Ti100": [5.7, 3.65, 8.21], "Ti101": [0.48, 11.2, 8.55], "Ti102": [7.86, 11.07, 0.25], "Ti103": [7.96, 4.55, 4.74], "Ti104": [6.44, 2.46, 2.19]}}, "gap_in_hse06_ev": 4.64, "gap_in_r2scan_ev": 3.29, "levels": [{"charges": "+2/+1", "above_valence_edge_in_hse06_ev": 3.54, "below_conduction_edge_in_hse06_ev": 1.1, "above_valence_edge_in_r2scan_ev": 2.87}, {"charges": "+1/0", "above_valence_edge_in_hse06_ev": 3.8, "below_conduction_edge_in_hse06_ev": 0.84, "above_valence_edge_in_r2scan_ev": 3.46, "notes_on_hse06": ["Here a carrier lies mainly on the film's atoms beyond the defect's first neighbours at charge 0, in a trap that the film has anyway or that the defect made, or the defect has moved."]}, {"charges": "0/−1", "above_valence_edge_in_hse06_ev": 4.12, "below_conduction_edge_in_hse06_ev": 0.52, "above_valence_edge_in_r2scan_ev": 3.1, "notes_on_hse06": ["Here a carrier lies mainly on the film's atoms beyond the defect's first neighbours at charge 0 and −1, in a trap that the film has anyway or that the defect made, or the defect has moved."]}, {"charges": "−1/−2", "above_valence_edge_in_hse06_ev": null, "below_conduction_edge_in_hse06_ev": null, "above_valence_edge_in_r2scan_ev": 3.68, "notes_on_hse06": ["Here there is no value, as our model of point charges can't reliably place the carriers of charge −2."]}], "vertical_levels": [{"from_charge": "+1", "to_charge": "+2", "above_valence_edge_in_hse06_ev": 2.23, "below_conduction_edge_in_hse06_ev": 2.41}], "neutral_formation_energy_as_first_relaxed_in_hse06_ev": 5.9, "neutral_formation_energy_as_first_relaxed_in_r2scan_ev": 6.12, "states_in_hse06": [{"charge": "+2", "unpaired_electrons": 0, "lowest_of_the_charges_tried_at_fermi_levels": "unknown, as one charge has no reliable energy", "formation_energy_in_hse06_ev": -2.4, "formation_energy_in_r2scan_ev": -0.55, "correction_included_in_hse06_ev": 0.31, "O_atoms_that_moved_over_1.2_angstrom_and_may_have_moved_the_defect": 1, "unpaired_electrons_tried_in_either_method": [0], "starts": {"HSE06": 1, "r²SCAN": 13}, "largest_force_ev_per_angstrom": 0.041, "relaxed_positions_of_atoms_that_moved_over_0.15_angstrom": {"O1": [4.55, 3.38, 9.37], "O4": [0.43, 7.16, 7.19], "O6": [6.97, 0.88, 1.33], "O7": [7.75, 3.95, 6.44], "O11": [7.2, 2.69, 9.05], "O14": [0.98, 8.36, 1.16], "O17": [10.55, 4.49, 7.96], "O21": [0.72, 3.84, 3.02], "O22": [1.21, 9.5, 8.34], "O24": [3.47, 4.34, 3.08], "O26": [10.3, 2.7, 9.97], "O28": [2.18, 0.29, 9.34], "O29": [3.19, 11.08, 0.44], "O31": [1.16, 8.73, 4.22], "O32": [1.64, 3.67, 9.42], "O33": [5.0, 3.07, 6.74], "O34": [4.08, 6.74, 6.92], "O36": [5.33, 8.35, 3.26], "O37": [3.46, 5.98, 0.18], "O38": [1.73, 7.32, 10.03], "O40": [10.22, 7.85, 8.92], "O41": [2.22, 6.74, 2.44], "O44": [2.15, 5.27, 5.25], "O45": [6.16, 3.82, 1.1], "O47": [0.94, -0.56, 6.8], "O49": [-0.01, 6.22, 3.75], "O53": [11.53, 5.3, 10.83], "O54": [5.97, 5.48, 8.1], "O56": [7.1, 7.94, 7.47], "O61": [4.52, 9.22, 7.69], "Sr63": [3.78, 3.49, 0.15], "Sr67": [8.51, 5.99, 7.76], "Sr68": [3.47, 9.3, 9.87], "Sr69": [4.96, 6.08, 2.11], "Sr71": [2.97, 2.09, 7.88], "Sr72": [3.35, 5.52, 9.16], "Sr73": [2.92, 9.74, 2.53], "Sr74": [2.48, 8.29, 6.22], "Sr75": [10.74, 1.17, -0.04], "Sr79": [10.32, 8.29, 5.19], "Sr81": [-0.14, 4.94, 6.08], "Sr82": [9.19, 2.31, 7.73], "Ti85": [-0.05, 4.1, 9.88], "Ti88": [1.91, 6.87, 0.34], "Ti90": [0.52, 7.75, 2.96], "Ti91": [0.42, 7.91, 8.8], "Ti100": [5.9, 3.66, 8.2], "Ti101": [0.56, 11.31, 8.49]}}, {"charge": "+1", "unpaired_electrons": 1, "carriers": "on or beside the defect", "lowest_of_the_charges_tried_at_fermi_levels": "unknown, as one charge has no reliable energy", "formation_energy_in_hse06_ev": 1.13, "formation_energy_in_r2scan_ev": 2.32, "correction_included_in_hse06_ev": 0.03, "O_atoms_that_moved_over_1.2_angstrom_and_may_have_moved_the_defect": 1, "atoms_with_most_spin": [{"atom": "Ti88", "spin": 0.81, "from_where_the_vacancy_was_made_angstrom": 1.7, "bonds": "O at 1.83, O at 1.95, O at 1.99, O at 2.12, O at 2.15 Å"}], "unpaired_electrons_tried_in_either_method": [1], "starts": {"HSE06": 2, "r²SCAN": 26}, "largest_force_ev_per_angstrom": 0.011, "relaxed_positions_of_atoms_that_moved_over_0.15_angstrom": {"O1": [4.54, 3.36, 9.37], "O4": [0.41, 7.18, 7.15], "O7": [7.73, 3.96, 6.45], "O14": [0.93, 8.38, 1.26], "O17": [10.51, 4.48, 7.9], "O22": [1.18, 9.51, 8.33], "O24": [3.49, 4.35, 3.09], "O26": [10.23, 2.79, 10.01], "O28": [2.19, 0.3, 9.34], "O29": [3.18, 11.09, 0.45], "O31": [1.13, 8.78, 4.28], "O32": [1.62, 3.69, 9.42], "O33": [4.98, 3.08, 6.74], "O34": [4.1, 6.78, 6.89], "O37": [3.54, 5.95, 0.19], "O38": [1.76, 7.32, 9.91], "O40": [10.19, 7.87, 8.9], "O41": [2.29, 6.81, 2.55], "O44": [2.16, 5.24, 5.27], "O49": [0.0, 6.21, 3.76], "O53": [11.46, 5.45, 10.63], "O54": [5.95, 5.49, 8.1], "O56": [7.1, 7.95, 7.47], "Sr63": [3.78, 3.51, 0.15], "Sr67": [8.51, 6.0, 7.78], "Sr68": [3.41, 9.24, 9.91], "Sr69": [4.97, 6.09, 2.12], "Sr71": [2.95, 2.11, 7.89], "Sr72": [3.33, 5.53, 9.18], "Sr73": [2.9, 9.73, 2.54], "Sr74": [2.47, 8.31, 6.25], "Sr79": [10.31, 8.32, 5.22], "Sr81": [-0.13, 4.96, 6.08], "Sr82": [9.2, 2.33, 7.74], "Ti85": [-0.08, 4.19, 9.87], "Ti88": [1.99, 6.91, 0.42], "Ti90": [0.52, 7.78, 3.0], "Ti91": [0.41, 7.89, 8.79], "Ti100": [5.88, 3.67, 8.19]}}, {"charge": "0", "unpaired_electrons": 2, "carriers": "some trapped elsewhere in the film", "lowest_of_the_charges_tried_at_fermi_levels": "unknown, as one charge has no reliable energy", "formation_energy_in_hse06_ev": 4.93, "formation_energy_in_r2scan_ev": 5.78, "correction_included_in_hse06_ev": 0.05, "O_atoms_that_moved_over_1.2_angstrom_and_may_have_moved_the_defect": 1, "atoms_with_most_spin": [{"atom": "Ti88", "spin": 0.82, "from_where_the_vacancy_was_made_angstrom": 1.7, "bonds": "O at 1.83, O at 1.96, O at 1.99, O at 2.12, O at 2.15 Å"}, {"atom": "Ti95", "spin": 0.79, "from_where_the_vacancy_was_made_angstrom": 6.1, "bonds": "O at 1.93, O at 1.99, O at 2.02, O at 2.08, O at 2.15, O at 2.15 Å"}], "other_minima": [{"uncorrected_energy_over_this_in_hse06_ev": 0.11, "unpaired_electrons": 2}, {"uncorrected_energy_over_this_in_hse06_ev": 0.64, "unpaired_electrons": 2}, {"uncorrected_energy_over_this_in_hse06_ev": 0.65, "unpaired_electrons": 0, "carriers": "on or beside the defect"}, {"uncorrected_energy_over_this_in_hse06_ev": 0.68, "unpaired_electrons": 2, "carriers": "on or beside the defect"}, {"uncorrected_energy_over_this_in_hse06_ev": 1.02, "unpaired_electrons": 0, "carriers": "on or beside the defect"}], "unpaired_electrons_tried_in_either_method": [0, 2], "starts": {"HSE06": 6, "r²SCAN": 43}, "largest_force_ev_per_angstrom": 0.011, "relaxed_positions_of_atoms_that_moved_over_0.15_angstrom": {"O1": [4.53, 3.38, 9.36], "O4": [0.4, 7.18, 7.14], "O5": [6.62, 5.42, 4.01], "O7": [7.74, 3.96, 6.44], "O12": [2.95, 1.34, 5.55], "O13": [4.72, 1.74, 2.62], "O14": [0.92, 8.37, 1.24], "O17": [10.52, 4.46, 7.9], "O22": [1.17, 9.51, 8.32], "O24": [3.48, 4.38, 3.1], "O26": [10.23, 2.78, 10.01], "O28": [2.2, 0.25, 9.33], "O29": [3.12, 11.03, 0.39], "O31": [1.14, 8.79, 4.27], "O32": [1.61, 3.68, 9.42], "O33": [4.99, 3.06, 6.73], "O34": [4.09, 6.77, 6.88], "O37": [3.54, 5.96, 0.18], "O38": [1.75, 7.31, 9.9], "O40": [10.19, 7.85, 8.9], "O41": [2.29, 6.82, 2.55], "O43": [1.72, 13.75, 0.37], "O44": [2.14, 5.26, 5.27], "O47": [0.92, -0.55, 6.77], "O49": [0.0, 6.22, 3.75], "O50": [5.95, 10.87, -0.44], "O53": [11.46, 5.42, 10.63], "O54": [5.96, 5.48, 8.06], "O56": [7.1, 7.94, 7.47], "Sr63": [3.77, 3.5, 0.16], "Sr67": [8.52, 5.99, 7.76], "Sr68": [3.46, 9.26, 9.92], "Sr69": [4.97, 6.1, 2.12], "Sr71": [2.96, 2.08, 7.91], "Sr72": [3.32, 5.53, 9.18], "Sr73": [2.9, 9.75, 2.49], "Sr74": [2.47, 8.32, 6.25], "Sr75": [10.75, 1.19, -0.05], "Sr79": [10.31, 8.33, 5.2], "Sr81": [-0.14, 4.96, 6.08], "Sr82": [9.19, 2.32, 7.74], "Ti85": [-0.08, 4.17, 9.87], "Ti88": [1.99, 6.91, 0.41], "Ti90": [0.51, 7.79, 2.99], "Ti91": [0.41, 7.89, 8.78], "Ti100": [5.88, 3.66, 8.18], "Ti102": [7.71, 11.03, 0.18]}}, {"charge": "−1", "unpaired_electrons": 1, "carriers": "some trapped elsewhere in the film", "lowest_of_the_charges_tried_at_fermi_levels": "unknown, as one charge has no reliable energy", "formation_energy_in_hse06_ev": 9.05, "formation_energy_in_r2scan_ev": 8.88, "correction_included_in_hse06_ev": 0.21, "O_atoms_that_moved_over_1.2_angstrom_and_may_have_moved_the_defect": 1, "atoms_with_most_spin": [{"atom": "Ti88", "spin": -0.82, "from_where_the_vacancy_was_made_angstrom": 1.7, "bonds": "O at 1.84, O at 1.96, O at 1.99, O at 2.12, O at 2.15 Å"}, {"atom": "Ti92", "spin": 0.81, "from_where_the_vacancy_was_made_angstrom": 7.9, "bonds": "O at 1.80, O at 2.02, O at 2.05, O at 2.10, O at 2.23, O at 2.28 Å"}, {"atom": "Ti95", "spin": 0.78, "from_where_the_vacancy_was_made_angstrom": 6.1, "bonds": "O at 1.93, O at 1.96, O at 2.03, O at 2.08, O at 2.13, O at 2.17 Å"}], "other_minima": [{"uncorrected_energy_over_this_in_hse06_ev": 0.0, "unpaired_electrons": 3}, {"uncorrected_energy_over_this_in_hse06_ev": 0.49, "unpaired_electrons": 3}], "unpaired_electrons_tried_in_either_method": [1, 3], "starts": {"HSE06": 3, "r²SCAN": 59}, "largest_force_ev_per_angstrom": 0.033, "relaxed_positions_of_atoms_that_moved_over_0.15_angstrom": {"O1": [4.5, 3.38, 9.35], "O4": [0.38, 7.16, 7.15], "O5": [6.59, 5.43, 4.01], "O7": [7.72, 3.96, 6.43], "O13": [4.74, 1.76, 2.64], "O14": [0.91, 8.38, 1.25], "O17": [10.47, 4.48, 7.91], "O22": [1.13, 9.5, 8.32], "O24": [3.48, 4.39, 3.11], "O26": [10.2, 2.81, 10.03], "O28": [2.2, 0.33, 9.41], "O29": [3.15, 11.02, 0.43], "O31": [1.11, 8.77, 4.3], "O32": [1.58, 3.7, 9.4], "O33": [4.99, 3.05, 6.73], "O36": [5.31, 8.35, 3.24], "O37": [3.52, 5.95, 0.18], "O38": [1.74, 7.32, 9.91], "O40": [10.16, 7.86, 8.89], "O41": [2.27, 6.82, 2.55], "O43": [1.73, 13.77, 0.4], "O44": [2.13, 5.22, 5.29], "O49": [-0.01, 6.21, 3.75], "O50": [5.95, 10.86, -0.44], "O53": [11.45, 5.44, 10.63], "O54": [5.93, 5.47, 8.06], "O56": [7.08, 7.95, 7.48], "Sr63": [3.77, 3.49, 0.15], "Sr67": [8.49, 5.99, 7.75], "Sr68": [3.43, 9.26, 9.94], "Sr69": [4.96, 6.1, 2.11], "Sr71": [2.92, 2.07, 7.89], "Sr72": [3.29, 5.53, 9.18], "Sr73": [2.89, 9.78, 2.54], "Sr74": [2.44, 8.33, 6.28], "Sr75": [10.76, 1.16, -0.11], "Sr79": [10.28, 8.33, 5.21], "Sr81": [-0.17, 4.87, 6.09], "Sr82": [9.19, 2.28, 7.72], "Ti85": [-0.11, 4.19, 9.87], "Ti88": [1.98, 6.92, 0.42], "Ti90": [0.5, 7.79, 3.01], "Ti91": [0.39, 7.89, 8.78], "Ti100": [5.86, 3.66, 8.19], "Ti101": [0.56, 11.35, 8.53], "Ti102": [7.72, 11.04, 0.17]}}, {"charge": "−2", "unpaired_electrons": 2, "carriers": "some trapped elsewhere in the film", "lowest_of_the_charges_tried_at_fermi_levels": "unknown, as one charge has no reliable energy", "formation_energy_in_r2scan_ev": 12.56, "O_atoms_that_moved_over_1.2_angstrom_and_may_have_moved_the_defect": 1, "atoms_with_most_spin": [{"atom": "Ti102", "spin": -0.86, "from_where_the_vacancy_was_made_angstrom": 7.1, "bonds": "O at 1.85, O at 2.04, O at 2.07, O at 2.15, O at 2.16, O at 2.21 Å"}, {"atom": "Ti88", "spin": 0.82, "from_where_the_vacancy_was_made_angstrom": 1.7, "bonds": "O at 1.84, O at 1.96, O at 1.98, O at 2.11, O at 2.16 Å"}, {"atom": "Ti92", "spin": 0.81, "from_where_the_vacancy_was_made_angstrom": 7.8, "bonds": "O at 1.80, O at 2.02, O at 2.03, O at 2.09, O at 2.26, O at 2.26 Å"}, {"atom": "Ti95", "spin": 0.77, "from_where_the_vacancy_was_made_angstrom": 6.1, "bonds": "O at 1.95, O at 1.95, O at 2.00, O at 2.11, O at 2.13, O at 2.22 Å"}], "other_minima": [{"uncorrected_energy_over_this_in_hse06_ev": 0.01, "unpaired_electrons": 4}, {"uncorrected_energy_over_this_in_hse06_ev": 0.28, "unpaired_electrons": 2}, {"uncorrected_energy_over_this_in_hse06_ev": 0.48, "unpaired_electrons": 4}, {"uncorrected_energy_over_this_in_hse06_ev": 1.28, "unpaired_electrons": 0}], "unpaired_electrons_tried_in_either_method": [0, 2, 4], "starts": {"HSE06": 6, "r²SCAN": 57}, "largest_force_ev_per_angstrom": 0.04, "relaxed_positions_of_atoms_that_moved_over_0.15_angstrom": {"O1": [4.48, 3.41, 9.34], "O4": [0.37, 7.15, 7.14], "O5": [6.59, 5.44, 4.02], "O7": [7.74, 3.96, 6.42], "O13": [4.72, 1.75, 2.65], "O14": [0.92, 8.37, 1.25], "O17": [10.47, 4.49, 7.91], "O22": [1.12, 9.5, 8.31], "O24": [3.48, 4.39, 3.1], "O26": [10.19, 2.81, 10.02], "O27": [7.75, 8.72, 10.85], "O28": [2.21, 0.32, 9.39], "O29": [3.14, 11.03, 0.44], "O31": [1.12, 8.77, 4.3], "O32": [1.57, 3.69, 9.4], "O33": [4.99, 3.04, 6.72], "O36": [5.34, 8.36, 3.23], "O37": [3.52, 5.97, 0.17], "O38": [1.72, 7.31, 9.91], "O40": [10.16, 7.84, 8.89], "O41": [2.29, 6.82, 2.56], "O43": [1.72, 13.78, 0.39], "O44": [2.12, 5.18, 5.28], "O45": [6.15, 3.84, 1.08], "O49": [0.01, 6.2, 3.74], "O50": [5.84, 10.9, -0.5], "O51": [9.63, 11.41, 1.29], "O53": [11.45, 5.43, 10.64], "O56": [7.06, 7.93, 7.47], "Sr63": [3.75, 3.51, 0.15], "Sr67": [8.49, 5.99, 7.75], "Sr68": [3.46, 9.27, 9.95], "Sr69": [4.97, 6.1, 2.1], "Sr71": [2.92, 2.06, 7.89], "Sr72": [3.27, 5.54, 9.16], "Sr73": [2.92, 9.77, 2.55], "Sr74": [2.42, 8.36, 6.29], "Sr75": [10.75, 1.14, -0.13], "Sr79": [10.26, 8.36, 5.21], "Sr81": [-0.18, 4.87, 6.08], "Sr82": [9.18, 2.28, 7.73], "Ti85": [-0.12, 4.18, 9.87], "Ti88": [1.97, 6.92, 0.42], "Ti90": [0.5, 7.79, 3.01], "Ti91": [0.38, 7.89, 8.78], "Ti97": [9.37, 10.23, 2.59], "Ti100": [5.85, 3.66, 8.18], "Ti101": [0.55, 11.36, 8.53]}}]}